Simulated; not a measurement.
{"formula": "Fr2KMnF6", "space_group": "I4/mmm", "property": "Bader charges", "method": {"name": "r²SCAN+U (U = 1.7 eV on Mn), with Bader's analysis of the density", "program": "our DFT code", "known_error": "In our tests on over 100 crystals, our DFT code's and VASP's mean charges of an element differed by 0.01 e in the median, and by about 0.3 e at most, in perchlorates, where our DFT code's match a calculation with all the electrons."}, "notes": ["Sites are numbered by element in the order of the structure's list, and are given only where an element's atoms differ by 0.05 e or more.", "A Bader charge is not an oxidation state: in a salt it's usually smaller, and in an alloy it also counts how the atoms share the space.", "Our own script averages the atoms' charges, and gives any maximum of the density on a bond between two like atoms of a non-metal or metalloid to those atoms.", "The values leave out spin–orbit coupling.", "The remaining notes are on the crystal's structure and ground state.", "Nearly all the compounds of Fr from which the hull is built are copies of like elements' compounds, so a missing competing phase is likelier than usual.", "In our tests on five chlorides and bromides, the gap in r²SCAN with a U was up to 1.5 eV too narrow. We have tested no fluoride, whose gap may be several eV too narrow.", "r²SCAN+U can choose the wrong magnetic order, or give one to a crystal that really has none."], "caution": "The crystal's structure or ground state is in some doubt; see the notes after the results.", "values": {"mean_charges_e": {"Fr": 0.94, "K": 0.89, "Mn": 2.04, "F": -0.8}, "charges_of_unlike_sites_e": {"F1": -0.86, "F2": -0.77}, "mean_basin_volumes_Å3": {"Fr": 36.9, "K": 18.4, "Mn": 7.5, "F": 15.2}}, "structure": {"cell": {"a": 6.37, "c": 9.421}, "sites": [["Fr", "4d", 0, 0.5, 0.25], ["K", "2a", 0, 0, 0], ["Mn", "2b", 0, 0, 0.5], ["F", "4e", 0, 0, 0.2754], ["F", "8h", 0.2915, 0.2915, 0]], "relaxed_in": "r²SCAN+U (U = 1.7 eV on Mn)", "starting_structure": "a guess, made by putting other elements into another crystal's structure, with its cell estimated from like compounds, by learned potentials and a fit to DFT's volumes"}, "ground_state": {"method": "r²SCAN+U", "program": "our DFT code", "energy_above_hull_meV_per_atom": 0, "magnetic_order": "ferromagnetic", "kind_of_order_is_decided_in_this_method": false}, "notes_on_the_results": {"notes": ["The remaining notes are on the crystal's structure and ground state.", "The magnetic order is undecided, since the lowest states are too close to rank with confidence."]}, "run_times": {"this_property": ["Our DFT code, r²SCAN+U single point with Bader charges (10 atoms, 200 k-points, spin-polarised): 53 s on 4 vCPUs (Intel Xeon)."]}}